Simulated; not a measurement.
{"formula": "Rb2S5", "space_group": "P2_12_12_1", "property": "Bader charges", "method": {"name": "r²SCAN+rVV10, with Bader's analysis of the density", "program": "our DFT code", "known_error": "In our tests on over 100 crystals, our DFT code's and VASP's mean charges of an element differed by 0.01 e in the median, and by about 0.3 e at most, in perchlorates, where our DFT code's match a calculation with all the electrons."}, "notes": ["Sites are numbered by element in the order of the structure's list, and are given only where an element's atoms differ by 0.05 e or more.", "A Bader charge is not an oxidation state: in a salt it's usually smaller, and in an alloy it also counts how the atoms share the space.", "Our own script averages the atoms' charges, and gives any maximum of the density on a bond between two like atoms of a non-metal or metalloid to those atoms.", "The remaining notes are on the crystal's structure and ground state.", "The gap in r²SCAN+rVV10 is typically 20 to 30% too narrow, by our tests."], "caution": "The crystal's structure or ground state is in some doubt; see the notes after the results.", "structure": {"cell": {"a": 6.551, "b": 6.833, "c": 17.374}, "sites": [["Rb", "4a", 0.0783, 0.2532, 0.1607], ["Rb", "4a", 0.1108, 0.4192, 0.5152], ["S", "4a", 0.05, 0.7567, 0.1574], ["S", "4a", 0.0585, 0.6121, 0.8042], ["S", "4a", 0.0711, 0.3705, 0.8771], ["S", "4a", 0.088, 0.9212, 0.5233], ["S", "4a", 0.25, 0.8285, 0.8486]], "relaxed_in": "r²SCAN+rVV10", "starting_structure": "a measured one from the Crystallography Open Database"}, "values": {"mean_charges_e": {"Rb": 0.82, "S": -0.33}, "charges_of_unlike_sites_e": {"S1": -0.58, "S2": -0.09, "S3": -0.17, "S4": -0.61, "S5": -0.2}, "mean_basin_volumes_Å3": {"Rb": 26.8, "S": 28.1}}, "ground_state": {"method": "r²SCAN+rVV10", "program": "our DFT code", "energy_above_hull_meV_per_atom": 0, "magnetic_order": "none"}, "notes_on_the_results": {"notes": ["The remaining notes are on the crystal's structure and ground state.", "Learned potentials relaxed some other structures of this formula and put them higher, and DFT didn't calculate them, so one may still be lower."]}, "run_times": {"this_property": ["Our DFT code, r²SCAN+rVV10 single point with Bader charges (28 atoms, 60 k-points): 31 s on 16 vCPUs (AMD EPYC)."]}}